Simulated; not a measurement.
{"formula": "DyPtGe", "space_group": "Pnma", "property": "relaxed structure and formation energy", "method": {"name": "r²SCAN", "program": "our DFT code", "known_error": "On compounds of trivalent lanthanides with 4f in the core in our tests, it missed measured volumes by 1.5% and five formation enthalpies by 0.1 eV per atom on average. Its competing phases and elements may have used one too. Put on one zero, their energies agreed within 0.13 meV per atom in nine of ten, but about one magnetic run in fifty ended in another state."}, "notes": ["The values with spin–orbit coupling rest on a further run, with no atom moved. All the others leave it out. In our tests on six compounds, our DFT code and VASP differed by 0.01 eV per atom on average in the coupling's effect on the formation energy. The coupling's change in the states at the Fermi level is from a coarse mesh of k-points, which in our tests left it up to 0.06 per eV per atom off.", "The hull is built from a list of measured and predicted phases of these elements, in the same method. Most of those were relaxed by a learned potential and then loosely by DFT, which in a few left the potential's cell as it was.", "The states at the Fermi level are averaged over about 0.1 eV.", "The formation energy is relative to hcp Dy (taken without spin, though weak 5d moments would lower it by about 20 meV per atom), fcc Pt and diamond Ge.", "A real form can lie above another if it is made at high pressure or temperature. DFT can also misrank two forms, as r²SCAN puts rutile above anatase, and hcp Co above bcc.", "Dy is calculated as trivalent, with its 4f electrons held in the core, so their moment and levels are left out. Its PAW file is pslibrary's, regenerated with an added f projector that was set by agreement with VASP.", "Holding 4f in the core leaves false steps in formation energy from one lanthanide to the next. The energy above the hull mostly cancels these steps. A frozen 4f shell overstates the lanthanides' contraction. In our r²SCAN tests against measured cells, insulators' volumes were typically 2% too large with Pr or Nd and 1 to 2% too small with Dy to Tm, against 0.5% too large with Y, La or Lu.", "Its values with spin–orbit coupling are our DFT code's without it, plus the changes that VASP finds in r²SCAN, since our DFT code can't add it with our PAW files that hold 4f electrons in the core."], "structure": {"cell": {"a": 7.016, "b": 4.349, "c": 7.565}, "sites": [["Dy", "4c", -0.0032, 0.25, 0.2048], ["Pt", "4c", 0.205, 0.25, 0.5835], ["Ge", "4c", 0.3102, 0.25, 0.9112]], "relaxed_in": "r²SCAN", "before_relaxation": {"source": "a measured one from the Crystallography Open Database", "space_group": "Pnma", "cell": {"a": 6.998, "b": 4.359, "c": 7.557}, "sites": [["Dy", "4c", 0.005, 0.25, 0.203], ["Pt", "4c", 0.182, 0.25, 0.584], ["Ge", "4c", 0.327, 0.25, 0.922]]}}, "values": {"formation_energy_eV_per_atom": -1.245, "energy_above_hull_meV_per_atom": 8, "band_gap_eV": 0.0, "states_at_fermi_level_per_eV_per_atom": 0.4, "unenhanced_sommerfeld_coefficient_mJ_per_K2_per_mol_of_atoms": 0.94, "density_g_per_cm3": 12.38, "volume_Å3_per_atom": 19.24, "magnetic_order_without_4f_moments": "none", "formation_energy_with_spin_orbit_eV_per_atom": -1.225, "band_gap_with_spin_orbit_eV": 0.0, "states_at_fermi_level_with_spin_orbit_per_eV_per_atom": 0.4, "dimensions_of_bonding": 3, "is_polar": false, "nearest_neighbours_Å": {"Pt–Ge": 2.54, "Dy–Pt": 2.99}, "neighbours": {"Dy": "6 Pt at 2.99 to 3.22 Å, 6 Ge at 3.00 to 3.19 Å and 2 Dy at 3.57 Å", "Pt": "4 Ge (2 at 2.54, 1 at 2.59 and 1 at 2.77 Å) and 6 Dy at 2.99 to 3.22 Å", "Ge": "4 Pt (2 at 2.54, 1 at 2.59 and 1 at 2.77 Å) and 6 Dy at 3.00 to 3.19 Å"}, "shortest_distances_of_other_pairs_Å": {"Ge–Ge": 3.69, "Pt–Pt": 3.82}, "lowest_mixture_of_other_formulas": [{"formula": "Dy3Pt2Ge4", "space_group": "C2/m", "share_of_atoms": 0.5, "formation_energy_eV_per_atom": -1.057, "structure_is_from": "Alexandria"}, {"formula": "Dy3Pt4Ge2", "space_group": "C2/m", "share_of_atoms": 0.5, "formation_energy_eV_per_atom": -1.221, "structure_is_from": "Alexandria"}], "energy_above_that_mixture_meV_per_atom": -106}, "measured": ["Measured at an unlisted temperature: a = 6.998 Å, b = 4.359 Å and c = 7.557 Å (Penc et al., Journal of Alloys and Compounds 299, 79, 2000; COD 1521737). The relaxed volume is 0.1% larger. In the measured cell, the relaxed fractional coordinates put every atom within 0.17 Å of its measured place.", "The measured magnetic order is antiferromagnetic, at low temperature (quoted by Gupta and Suresh, arXiv:1408.3238, 2014). The calculation holds the 4f electrons of Dy in the core, and so leaves out their moments.", "The measured Néel temperature is 8 K (quoted by Gupta and Suresh, arXiv:1408.3238, 2014). The calculation holds the 4f electrons of Dy in the core, and so leaves out their moments.", "A real order can be non-collinear, or repeat over a longer distance than any of the few arrangements that are calculated.", "Measured: volume 19.21 Å³/atom (diffraction)."], "notes_on_the_results": {"notes": ["DFT reaches this structure both by itself and after a learned potential has taken the relaxation's first steps. No distortion of lower symmetry was looked for, except any that an order of spins or orbitals brings, so the crystal may be unstable against one.", "The crystal lies 8 meV per atom above another structure of this formula, one built by analogy with a form of DyPdGe, in space group Pmmn. That structure has a formation energy of −1.253 eV per atom and 19.3 Å³ per atom, and is listed with 24 atoms in its primitive cell. On its own mesh of k-points, that structure's gap is zero in r²SCAN.", "The relaxed crystal is itself among the listed phases, one from the Materials Project, and the Materials Project or the COD lists a sample in its space group.", "No lower state came from starting with parallel spins."]}, "run_times": {"relaxation_and_ground_state": ["Our DFT code, r²SCAN single point, 5 runs (12 atoms): from 13 s (144 k-points, light settings) to 23 s (144 k-points, spin-polarised, light settings) on 4 vCPUs (AMD EPYC), summing to 91 s.", "Our DFT code, r²SCAN single point (12 atoms, 400 k-points): 13 s on 16 vCPUs (AMD EPYC).", "Our DFT code, r²SCAN relaxation (12 atoms, 168 k-points, 5 steps): 15 s on 16 vCPUs (AMD EPYC).", "Our DFT code, r²SCAN relaxation (12 atoms, 72 k-points, 6 steps): 24 s on 4 vCPUs (AMD EPYC).", "Our DFT code, r²SCAN single point with band energies (12 atoms, 192 k-points, bands at 198 k-points): 18 s on 16 vCPUs (AMD EPYC)."]}}